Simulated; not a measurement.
{"formula": "Sr6RhRu2O12", "space_group": "C2/m", "property": "Mössbauer parameters", "of": {"nucleus": "99Ru"}, "method": {"name": "r²SCAN", "program": "dft", "known_error": "In our tests its isomer shifts missed 11 measured ones by 0.06 mm/s on average, of a range of 1.9."}, "notes": ["The parameters are for atoms at rest. Velocities are for the γ ray of 89.4 keV. The coupling is eQVzz, for the excited level's tabulated quadrupole moment Q of +231 mb (Stone, IAEA, INDC(NDS)-0833, 2021).", "The hyperfine field rests on the calculated magnetic order, leaves out its orbital and dipolar parts, which can be as large, and isn't given as a value. In our tests on two oxides, with parallel spins, it was 0.9 and 2.9 times the measured one.", "The isomer shift is against Ru metal, from the density at the nucleus by a straight line that is fitted to the measured shifts of 11 sites. Four of those are complex ions, which we calculated in salts of our own choice. We haven't compared this nucleus's calculated couplings with measured ones.", "The gradients are those of the magnetic state, whose order, uneven filling of the orbitals or slight distortion can give a site a gradient or an asymmetry that the structure's symmetry forbids.", "The gradient at Ru depends on how its open d shell is filled, which spin–orbit coupling, left out here, can change. In our tests on four salts of Fe with nearly degenerate d orbitals, the splittings were mostly 1.6 to 3 times too large.", "The remaining notes are on the crystal's structure and ground state.", "Without a U, r²SCAN can turn an insulating oxide or halide with moments into a metal.", "r²SCAN can give a metal moments that are too large, or that the real one lacks, and can choose the wrong order."], "caution": "The crystal's structure or ground state is in some doubt; see the notes after the results.", "values": {"sites": {"Ru": {"isomer_shift_mm_per_s": -0.16, "quadrupole_coupling_mm_per_s": 0.63, "Vzz_1e21_V_per_m2": 8.16, "asymmetry": 0.34, "Vzz_axis": "towards a neighbouring O", "contact_hyperfine_field_T": null}}}, "structure": {"cell": {"a": 16.519, "b": 5.503, "c": 6.906, "beta": 113.48}, "sites": [["Sr", "4i", 0.1151, 0, 0.7073], ["Sr", "4i", 0.2125, 0, 0.2932], ["Sr", "4i", 0.4518, 0, 0.7104], ["Rh", "2a", 0, 0, 0], ["Ru", "4i", 0.3326, 0, 1.0002], ["O", "4e", 0.25, 0.25, 0], ["O", "4i", 0.0541, 0, 0.3272], ["O", "4i", 0.2789, 0, 0.6783], ["O", "4i", 0.3869, 0, 0.3215], ["O", "8j", 0.0857, 0.2531, 0.0029]], "relaxed_in": "r²SCAN", "starting_structure": "a guess, made by putting other elements into another crystal's structure, and relaxing or resizing it with learned potentials"}, "ground_state": {"method": "r²SCAN", "program": "dft", "energy_above_hull_meV_per_atom": 0, "magnetic_order": "antiferromagnetic"}, "notes_on_the_results": {"notes": ["At Ru the calculation gives a contact hyperfine field of size 37.7 T.", "By Löwdin's projections, Ru's d orbitals hold 6.16 electrons, and dxy + dx²−y² − (dxz + dyz)/2 − dz² is +0.33, with z along the axis of Vzz. These counts move charge from anions to cations, so they compare only between sites with like neighbours, and to about 0.03 electron. A positive imbalance makes Vzz more positive, but uneven p orbitals, which aren't counted, often outweigh it.", "The remaining notes are on the crystal's structure and ground state.", "In its magnetic order, a distortion strains the crystal by up to 0.8% and shifts atoms by up to 0.04 Å, which is averaged out in the structure that is given.", "The ground state leaves out spin–orbit coupling, which is strong on Ru, and can change or remove the moments, and with them the order and any gap."]}, "run_times": {"this_property": ["r²SCAN single point with electric field gradients, 2 runs (42 atoms, spin-polarised): 3.5 min (120 k-points) and 6.4 min (210 k-points) on 16 vCPUs (AMD EPYC).", "r²SCAN single point (42 atoms, 180 k-points, spin-polarised): 5.8 min on 16 vCPUs (AMD EPYC).", "Together these used 4.2 vCPU-hours."]}}